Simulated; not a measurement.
{"formula": "LiV(PO4)F", "space_group": "P-1", "property": "refractive index and optical absorption", "method": {"name": "r²SCAN+U by independent particles, moved to HSE06's gap, without excitons, local fields, phonons or spin–orbit coupling", "program": "dft", "known_error": "We have no test on magnets, and in our tests on 54 other crystals with direct gaps over 1.2 eV, it missed the refractive index measured below the gap by 3% on average."}, "notes": ["In a magnet one shift for all transitions is crude, and those within an ion's own shell, which colour many such crystals, are missing.", "The onsets share the error of HSE06's gap. In our tests on seven magnetic oxides of Ti or V, HSE06's gap was 0.9 to 2.2 eV wider than the measured one.", "The remaining notes are on the crystal's structure and ground state.", "A crystal with this formula and space group has been made, but this one began from another, predicted structure, and needn't have the same arrangement of atoms.", "In our tests on oxides, the gap in r²SCAN with a U missed measured ones by 0.5 eV on average, and was about as often too wide as too narrow.", "r²SCAN+U can choose the wrong magnetic order, or give one to a crystal that really has none."], "structure": {"cell": {"a": 5.159, "b": 5.333, "c": 7.315, "alpha": 108, "beta": 107.87, "gamma": 98.78}, "sites": [["Li", "2i", 0.2827, 0.6332, 0.2965], ["V", "1a", 0, 0, 0], ["V", "1b", 0, 0, 0.5], ["P", "2i", 0.3199, 0.6505, 0.7468], ["O", "2i", 0.0946, 0.6672, 0.8441], ["O", "2i", 0.2711, 0.7921, 0.5891], ["O", "2i", 0.3064, 0.3484, 0.6327], ["O", "2i", 0.3809, 0.2278, 0.0866], ["F", "2i", 0.1124, 0.9077, 0.2541]], "relaxed_in": "r²SCAN+U (U = 1 eV on V)", "starting_structure": "a calculated one from the Open Quantum Materials Database"}, "values": {"refractive_index_at_long_wavelengths": 1.69, "electronic_permittivity": 2.87, "refractive_index_at_589_nm": 1.72, "refractive_index_at_589_nm_by_polarisation": {"along c": 1.64, "at 37° from b": 1.74, "at 52° from a": 1.77}, "birefringence_at_long_wavelengths": 0.111, "birefringence_at_589_nm": 0.126, "abbe_number": 37, "onset_of_direct_absorption_at_1_per_μm_eV": 3.4, "onset_above_band_gap_eV": 0.04, "onset_of_direct_absorption_at_10_per_μm_eV": 5.25, "direct_absorption_at_589_nm_per_μm": 0, "efficiency_of_an_ideal_solar_cell_0.5_μm_thick_by_direct_absorption_percent": 1.0}, "ground_state": {"method": "r²SCAN+U", "program": "dft", "energy_above_hull_meV_per_atom": 0, "magnetic_order": "antiferromagnetic"}, "notes_on_the_results": {"notes": ["Every transition is moved up by 1.65 eV, which makes the least direct gap 3.40 eV, as in HSE06. The band gap in HSE06 is 3.37 eV, and without phonons nothing is absorbed between the two.", "The transition across r²SCAN+U's least direct gap is forbidden or nearly so: its Kane energy 2|p|²/m is under 0.01 eV. No transition at that point up to 3.0 eV higher has a mean Kane energy of 1 eV.", "Some polarisation reaches 1 per μm at 3.40 eV, and each has done so by 4.69 eV. But they don't all reach it at once until 5.25 eV.", "Up to 10 eV, the mean ε₂, smoothed by 0.1 eV, has peaks of 1.9 at 5.5 eV, 1.4 at 6.7 eV, 1.7 at 7.9 eV and 2.0 at 8.9 eV."]}, "run_times": {"this_property": ["HSE06 single point with band energies (32 atoms, 3×3×3 k-mesh, bands at 9 k-points, spin-polarised): 4.2 min on 16 vCPUs (Intel Xeon).", "r²SCAN+U single point with independent-particle optics (32 atoms, 120 k-points, 60-point k-mesh for the optics, 206 bands, k·p interpolation between the k-points, spin-polarised): 3.1 min on 16 vCPUs (Intel Xeon).", "r²SCAN+U single point with independent-particle optics (32 atoms, 120 k-points, 1 k-point for the optics, 63 empty bands, spin-polarised): 2.7 min on 16 vCPUs (Intel Xeon).", "Together these used 2.7 vCPU-hours."]}}